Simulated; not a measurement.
{"formula": "MgNiCo3O8", "space_group": "R-3m", "property": "electric field gradients and quadrupole couplings", "method": {"name": "r²SCAN+U (U = 2.4 eV on Ni and 2.3 eV on Co)", "program": "our DFT code", "known_error": "In our tests on 74 crystals, none a known magnet or with a U, 83 quadrupole couplings lay typically 10% from the measured ones, but small ones can be far off, and in four salts with nearly degenerate d orbitals Fe's Mössbauer splittings were mostly 1.6 to 3 times too large."}, "notes": ["The gradients are for atoms at rest. Vzz is the tensor's principal value of largest size. A coupling is the size of eQVzz/h, for the isotope's tabulated quadrupole moment Q (Stone, IAEA, INDC(NDS)-0833, 2021). A site's number counts its element's sites in the structure's order.", "The gradient at Ni is less sure than the known error says. In our repeats of gradients over 0.3 × 10²¹ V/m² that passed our other checks, our DFT code's and VASP's sizes differed by over a quarter at 17 of 48 sites of Ni and 12 of 44 of Ir, against 4% of all others.", "The gradients are those of the magnetic state, whose order, uneven filling of the orbitals or slight distortion can give a site a gradient or an asymmetry that the structure's symmetry forbids. Where it makes a site's atoms differ, the largest is given. An NQR line leaves out the hyperfine field of that order, which would split it.", "The remaining notes are on the crystal's structure and ground state.", "In our tests on oxides, the gap in r²SCAN with a U missed measured ones by 0.5 eV on average, and was about as often too wide as too narrow.", "r²SCAN+U can choose the wrong magnetic order, or give one to a crystal that really has none."], "caution": "Some of these results are doubtful; see the notes after them.", "structure": {"cell": {"a": 5.692, "c": 14.594}, "sites": [["Mg", "3a", 0, 0, 0], ["Ni", "3b", 0, 0, 0.5], ["Co", "9d", 0.5, 0, 0.5], ["O", "6c", 0, 0, 0.2326], ["O", "18h", 0.1538, 0.8462, 0.0988]], "relaxed_in": "r²SCAN+U (U = 2.4 eV on Ni and 2.3 eV on Co)", "starting_structure": "a calculated one from the Materials Project"}, "values": {"sites": {"Mg": {"Vzz_1e21_V_per_m2": -1.2, "asymmetry": 0.0, "isotope": "25Mg", "quadrupole_coupling_size_MHz": 5.79, "highest_NQR_line_MHz": 1.74}, "Ni": {"Vzz_1e21_V_per_m2": 0.61, "asymmetry": 0.0, "isotope": "61Ni", "quadrupole_coupling_size_MHz": 2.41, "highest_NQR_line_MHz": 1.2}, "Co": {"Vzz_1e21_V_per_m2": -14.8, "asymmetry": 0.48, "Vzz_axis": "at 70° to its shortest bond (to O)", "isotope": "59Co", "quadrupole_coupling_size_MHz": 150, "highest_NQR_line_MHz": 31.5}, "O1": {"Vzz_1e21_V_per_m2": -3.71, "asymmetry": 0.0, "isotope": "17O", "quadrupole_coupling_size_MHz": 2.29, "highest_NQR_line_MHz": 0.688}, "O2": {"Vzz_1e21_V_per_m2": -4.81, "asymmetry": 0.86, "isotope": "17O", "quadrupole_coupling_size_MHz": 2.98, "highest_NQR_line_MHz": 0.806}}}, "ground_state": {"method": "r²SCAN+U", "program": "our DFT code", "energy_above_hull_meV_per_atom": 107, "magnetic_order": "ferrimagnetic", "kind_of_order_is_decided_in_this_method": false}, "notes_on_the_results": {"notes": ["By Löwdin's projections, Co's d orbitals hold 7.08 electrons, and dxy + dx²−y² − (dxz + dyz)/2 − dz² is −0.46, with z along the axis of Vzz. These counts move charge from anions to cations, so they compare only between sites with like neighbours, and to about 0.03 electron. A positive imbalance makes Vzz more positive, but uneven p orbitals, which aren't counted, often outweigh it.", "Where the asymmetry is near 1, Vzz's sign and axis say little.", "The remaining notes are on the crystal's structure and ground state.", "Another structure of this formula, one from the Materials Project in space group R3m, lies 28 meV per atom below the crystal.", "The magnetic order is undecided, since the lowest states are too close to rank with confidence.", "The electrons with a U may settle in several states, and this is the lowest that a search found in this cell."]}, "run_times": {"this_property": ["Our DFT code, r²SCAN+U single point with electric field gradients (13 atoms, 7×7×7 k-mesh, spin-polarised): 59 s on 4 vCPUs (AMD EPYC).", "Our DFT code, r²SCAN+U single point (13 atoms, 7×7×7 k-mesh, spin-polarised): 72 s on 4 vCPUs (AMD EPYC).", "Together these used 8.7 vCPU-minutes."]}}